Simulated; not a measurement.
{"material": "Pd(111) on LiTaO₃(11−20) (lithium niobate structure)", "family": "metal films on oxides and halides", "design": {"metal": "Pd(111)", "substrate": "LiTaO3(11-20)"}, "interface": "Pd(111) on LiTaO₃(11−20) (lithium niobate structure)", "metal_structure": "fcc", "model": "A clean film on a clean face, at 0 K. It is strained to a common cell with at least six of its atoms to a layer, and never to a smaller one or a multiple of that, even where the two lattices match, so it usually meets the face at many different sites. The work of adhesion is the work to part them, or twice the metal's surface energy if that is less. The contact angle follows from it by the Young–Dupré equation.", "method": "r²SCAN+rVV10 with PAW, in the DFT code. The learned potential PET-MAD searched for the face's reconstruction and the film's placing, and DFT relaxed the lowest that it found, with the ceramic's lower half held and the film's outer layers rigid. There is no dipole correction. The search had left different reconstructions on the slab's top and its underside, and the film was laid on each. The first is the top's, and the second is the underside's, copied to the top. The work is counted from the more stable interface, which is the first, to the lower of the two bare slabs and of the two free films. The structures, the distances and the work before the sides relax are that interface's. The ceramic's surface energy is that of a slab with the lower of those two reconstructions on both sides, by r²SCAN+rVV10, with its own PAW datasets and a smooth cutoff centred on 540 eV. Each material's crystal, the ceramic's surface energy and the metal's were calculated once beforehand, and aren't among this design's timed runs. The crystals are from the DFT code, and a surface energy whose method isn't given above is from the DFT code.", "check_against_measurements": {"summary": "The work of adhesion was compared with published wetting, mostly read at second hand (Harding 1970, Ogino 1973, Li 1992, Gladkikh 2015, and others). Nearly all is of liquid drops, whose works were divided by 0.78, the median ratio of the liquids' measured tensions to the calculated surface energies. On 46 pairs, changes were 0.73 J/m² off, against 0.84 for predicting none, but changes of substrate alone were no better than predicting none, and Fe, Co and Ni on silica came out about 1 J/m² too low. So the least change is supported only for a change of metal. A single contact angle, fitted to all pairs, does better, at 0.60. Pairs that reacted in the laboratory were left out, though some are allowed here, such as Ti on MgO. The angle was not scored, and the height and the barrier are unchecked. Three pairs that were found later, on Y₂O₃ and BaTiO₃, were missed by 0.4 to 0.6 J/m², and leave those figures nearly as they are. Only 16 of the listed crystals were compared, so the rest are unchecked, as are films of Sb, Bi and compounds.", "properties": {"work of adhesion": {"bar": "missed, with an error in a change of 0.73 J/m² where at most 0.45 was allowed, and 73% of signs right where 80% were needed", "least_change_taken_as_resolved": "0.8 J/m²"}}, "failed": {"a work of adhesion's change between two substrates": "an error in a change of 0.68 J/m², against a bar of 0.45 and 0.60 for predicting no change"}}, "warnings": ["There is no Hubbard U, and no spin unless the metal is a magnet, so electrons that pass to the oxide's cations are poorly described."], "caution": "Some of these results are doubtful; see the notes after them.", "work_of_adhesion_J_per_m2": 1.01, "work_to_part_J_per_m2": 1.01, "work_to_part_before_sides_relax_J_per_m2": 1.79, "work_to_part_by_PET_MAD_J_per_m2": null, "given_back_as_sides_relax_J_per_m2": null, "contact_angle_degrees": 118, "metal_surface_energy_J_per_m2": 1.89, "ceramic_surface_energy_mean_of_both_faces_J_per_m2": 1.48, "first_layer_above_highest_ceramic_atom_angstrom": 1.72, "first_layer_to_nearest_ceramic_atom": {"Pd–O": {"least_angstrom": 2.03, "mean_angstrom": 2.52, "film_atoms": 18, "film_atoms_near_the_least": 10, "near_means_within_angstrom": 0.35}, "Pd–Li": {"least_angstrom": 2.83, "mean_angstrom": 3.3, "film_atoms": 18, "film_atoms_near_the_least": 7, "near_means_within_angstrom": 0.35}, "Pd–Ta": {"least_angstrom": 2.59, "mean_angstrom": 3.3, "film_atoms": 18, "film_atoms_near_the_least": 5, "near_means_within_angstrom": 0.35}}, "in_the_top_angstrom_of_a_cell_of_the_bare_face": "3 O, 2 Li and 1 Ta, for the reconstruction under the film", "area_angstrom2": 121.9, "film_principal_strains": [0.0459, -0.0123], "angle_as_laid_between_film_shortest_in_plane_bond_and_face_shortest_repeat_degrees": 0.0, "k_mesh": [5, 1, 1], "electron_barrier_with_HSE06_edges_eV": 1.91, "ceramic_HSE06_gap_on_its_mesh_eV": 5.5, "barrier_range_over_the_middle_atoms_eV": 0.77, "barrier_definition": "The bulk's HSE06 conduction edge, lined up on the electrostatic potential at the slab's middle atoms, less the slab's r²SCAN+rVV10 Fermi level. The range is the span of those atoms' line-ups. That span is between single sites of a thin, relaxed slab, and isn't the mean's error. In 173 test designs the innermost atoms alone moved the mean by at most about 0.25 eV.", "crystals": ["LiTaO₃ is indexed in R3c, with a = 5.116 Å, c = 13.763 Å, as DFT relaxed it. It started from the Crystallography Open Database's entry 2101846, which PET-MAD relaxed first."], "structure_relaxed_by_PET_MAD": {"cell_angstrom": [[0.481, 5.435, 0.0], [-22.438, 0.0, 0.0], [0.0, 0.0, 29.954]], "elements": ["O", "O", "O", "O", "O", "O", "O", "O", "O", "Li", "Li", "Li", "Li", "Li", "Li", "Ta", "Ta", "Ta", "Ta", "Ta", "Ta", "O", "O", "O", "O", "O", "O", "O", "O", "O", "O", "O", "O", "O", "O", "O", "O", "O", "O", "Li", "Li", "Li", "Li", "Li", "Li", "Ta", "Ta", "Ta", "Ta", "Ta", "Ta", "O", "O", "O", "O", "O", "O", "O", "O", "O", "O", "O", "O", "O", "O", "O", "O", "O", "O", "Li", "Li", "Li", "Li", "Li", "Li", "Ta", "Ta", "Ta", "Ta", "Ta", "Ta", "O", "O", "O", "O", "O", "O", "O", "O", "O", "O", "O", "O", "O", "O", "O", "O", "O", "O", "Li", "Li", "Li", "Li", "Li", "Li", "Ta", "Ta", "Ta", "Ta", "Ta", "Ta", "O", "O", "O", "O", "O", "O", "O", "O", "O", "Pd", "Pd", "Pd", "Pd", "Pd", "Pd", "Pd", "Pd", "Pd", "Pd", "Pd", "Pd", "Pd", "Pd", "Pd", "Pd", "Pd", "Pd", "Pd", "Pd", "Pd", "Pd", "Pd", "Pd", "Pd", "Pd", "Pd", "Pd", "Pd", "Pd", "Pd", "Pd", "Pd", "Pd", "Pd", "Pd", "Pd", "Pd", "Pd", "Pd", "Pd", "Pd", "Pd", "Pd", "Pd", "Pd", "Pd", "Pd", "Pd", "Pd", "Pd", "Pd", "Pd", "Pd", "Pd", "Pd", "Pd", "Pd", "Pd", "Pd", "Pd", "Pd", "Pd", "Pd", "Pd", "Pd", "Pd", "Pd", "Pd", "Pd", "Pd", "Pd"], "positions_angstrom": [[-5.466, 0.146, 5.868], [-12.945, 0.146, 5.868], [-20.424, 0.146, 5.868], [-0.092, 4.885, 6.548], [-7.571, 4.885, 6.548], [-15.05, 4.885, 6.548], [-7.205, 2.365, 6.185], [-14.685, 2.365, 6.185], [-22.164, 2.365, 6.185], [-21.18, 3.917, 5.5], [-6.221, 3.917, 5.5], [-13.7, 3.917, 5.5], [-3.553, 5.169, 7.16], [-11.033, 5.169, 7.16], [-18.512, 5.169, 7.16], [-0.966, 3.341, 7.436], [-8.445, 3.341, 7.436], [-15.924, 3.341, 7.436], [-6.665, 0.72, 7.097], [-14.144, 0.72, 7.097], [-21.624, 0.72, 7.097], [-2.742, 3.482, 7.128], [-10.221, 3.482, 7.128], [-17.7, 3.482, 7.128], [-5.316, 4.712, 8.332], [-12.796, 4.712, 8.332], [-20.275, 4.712, 8.332], [-0.912, 1.531, 8.319], [-8.391, 1.531, 8.319], [-15.87, 1.531, 8.319], [-0.644, 4.174, 9.078], [-8.123, 4.174, 9.078], [-15.602, 4.174, 9.078], [-5.748, 1.802, 8.541], [-13.227, 1.802, 8.541], [-20.706, 1.802, 8.541], [-3.409, 0.478, 9.152], [-10.888, 0.478, 9.152], [-18.368, 0.478, 9.152], [-4.297, 3.025, 8.436], [-11.776, 3.025, 8.436], [-19.255, 3.025, 8.436], [-22.118, 2.681, 9.97], [-7.16, 2.681, 9.97], [-14.639, 2.681, 9.97], [-5.335, 0.293, 9.916], [-12.814, 0.293, 9.916], [-20.294, 0.293, 9.916], [-1.669, 0.529, 9.919], [-9.148, 0.529, 9.919], [-16.628, 0.529, 9.919], [-7.137, 0.518, 10.551], [-14.617, 0.518, 10.551], [-22.096, 0.518, 10.551], [-1.796, 2.178, 10.812], [-9.275, 2.178, 10.812], [-16.754, 2.178, 10.812], [-4.449, 4.128, 10.854], [-11.947, 4.136, 10.874], [-19.402, 4.149, 10.894], [-4.666, 1.42, 11.462], [-12.154, 1.418, 11.461], [-19.634, 1.425, 11.469], [-1.571, 4.941, 11.54], [-9.066, 4.927, 11.535], [-16.55, 4.936, 11.548], [-6.898, 3.203, 11.821], [-14.385, 3.212, 11.833], [-21.847, 3.21, 11.84], [-22.009, 5.46, 12.427], [-7.054, 5.444, 12.404], [-14.446, 5.454, 12.398], [-3.241, 5.404, 12.454], [-10.76, 5.38, 12.463], [-18.243, 5.389, 12.469], [-1.356, 3.194, 12.487], [-8.835, 3.176, 12.478], [-16.314, 3.21, 12.468], [-5.08, 3.002, 12.404], [-12.561, 2.986, 12.436], [-20.035, 3.001, 12.429], [-3.174, 3.287, 13.077], [-10.655, 3.246, 13.085], [-18.124, 3.266, 13.099], [-5.331, 4.928, 13.272], [-12.788, 4.886, 13.317], [-20.291, 4.904, 13.346], [-0.945, 1.518, 13.419], [-8.441, 1.472, 13.406], [-15.914, 1.466, 13.408], [-0.7, 4.288, 14.033], [-8.176, 4.253, 14.011], [-15.682, 4.207, 14.047], [-5.5, 2.223, 14.125], [-13.013, 2.15, 14.118], [-20.411, 2.213, 14.16], [-3.42, 0.555, 14.447], [-10.9, 0.534, 14.497], [-18.382, 0.477, 14.49], [-3.503, 2.826, 14.985], [-10.929, 2.732, 14.976], [-18.406, 2.915, 15.046], [-22.241, 2.834, 15.08], [-7.272, 2.851, 15.089], [-14.629, 2.909, 15.083], [-5.344, 0.286, 14.874], [-12.814, 0.221, 14.963], [-20.312, 0.3, 14.935], [-1.574, 0.583, 15.047], [-9.037, 0.534, 15.037], [-16.506, 0.56, 14.978], [-7.115, 0.566, 15.617], [-14.628, 0.434, 15.634], [-22.08, 0.688, 15.635], [-1.799, 2.34, 15.728], [-9.208, 2.29, 15.728], [-16.741, 2.243, 15.83], [-4.496, 4.175, 15.819], [-11.958, 4.055, 15.798], [-19.517, 4.204, 15.976], [-21.768, 4.07, 17.823], [-16.603, 3.959, 17.645], [-18.994, 5.38, 17.74], [-21.904, 1.33, 17.791], [-11.726, 3.658, 17.796], [-14.083, 5.193, 17.783], [-16.945, 1.243, 17.731], [-19.37, 2.654, 17.753], [-6.811, 3.279, 17.856], [-9.11, 4.858, 17.601], [-11.971, 0.93, 17.697], [-14.292, 2.461, 17.852], [-1.862, 2.797, 17.744], [-4.189, 4.384, 17.82], [-7.038, 0.555, 17.795], [-9.404, 2.132, 17.766], [-2.114, 0.093, 17.636], [-4.473, 1.654, 17.732], [-20.969, 2.644, 20.003], [-15.969, 2.446, 20.018], [-18.309, 3.896, 19.996], [-20.687, 5.355, 20.02], [-11.008, 2.184, 19.975], [-13.37, 3.7, 20.02], [-15.765, 5.169, 19.945], [-18.609, 1.188, 19.938], [-6.056, 1.806, 20.016], [-8.436, 3.358, 20.006], [-10.744, 4.901, 19.984], [-13.582, 0.961, 20.024], [-1.117, 1.412, 19.999], [-3.455, 2.97, 20.002], [-5.815, 4.534, 20.035], [-8.67, 0.629, 19.981], [-0.905, 4.144, 19.979], [-3.705, 0.26, 19.981], [-20.184, 1.263, 22.207], [-15.224, 0.962, 22.207], [-17.584, 2.471, 22.207], [-19.943, 3.981, 22.207], [-10.265, 0.66, 22.207], [-12.624, 2.169, 22.207], [-14.984, 3.679, 22.207], [-17.343, 5.189, 22.207], [-5.305, 0.358, 22.207], [-7.665, 1.867, 22.207], [-10.024, 3.377, 22.207], [-12.384, 4.887, 22.207], [-0.346, 0.056, 22.207], [-2.705, 1.565, 22.207], [-5.065, 3.075, 22.207], [-7.424, 4.585, 22.207], [-0.105, 2.773, 22.207], [-2.465, 4.283, 22.207], [-21.596, 4.082, 24.454], [-16.637, 3.78, 24.454], [-18.996, 5.289, 24.454], [-21.837, 1.364, 24.454], [-11.677, 3.478, 24.454], [-14.037, 4.987, 24.454], [-16.878, 1.062, 24.454], [-19.237, 2.572, 24.454], [-6.718, 3.176, 24.454], [-9.077, 4.685, 24.454], [-11.918, 0.76, 24.454], [-14.277, 2.27, 24.454], [-1.758, 2.874, 24.454], [-4.118, 4.383, 24.454], [-6.959, 0.458, 24.454], [-9.318, 1.968, 24.454], [-1.999, 0.156, 24.454], [-4.358, 1.666, 24.454]]}, "structure_relaxed_by_DFT": {"cell_angstrom": [[0.481, 5.435, 0.0], [-22.438, 0.0, 0.0], [0.0, 0.0, 29.954]], "elements": ["O", "O", "O", "O", "O", "O", "O", "O", "O", "Li", "Li", "Li", "Li", "Li", "Li", "Ta", "Ta", "Ta", "Ta", "Ta", "Ta", "O", "O", "O", "O", "O", "O", "O", "O", "O", "O", "O", "O", "O", "O", "O", "O", "O", "O", "Li", "Li", "Li", "Li", "Li", "Li", "Ta", "Ta", "Ta", "Ta", "Ta", "Ta", "O", "O", "O", "O", "O", "O", "O", "O", "O", "O", "O", "O", "O", "O", "O", "O", "O", "O", "Li", "Li", "Li", "Li", "Li", "Li", "Ta", "Ta", "Ta", "Ta", "Ta", "Ta", "O", "O", "O", "O", "O", "O", "O", "O", "O", "O", "O", "O", "O", "O", "O", "O", "O", "O", "Li", "Li", "Li", "Li", "Li", "Li", "Ta", "Ta", "Ta", "Ta", "Ta", "Ta", "O", "O", "O", "O", "O", "O", "O", "O", "O", "Pd", "Pd", "Pd", "Pd", "Pd", "Pd", "Pd", "Pd", "Pd", "Pd", "Pd", "Pd", "Pd", "Pd", "Pd", "Pd", "Pd", "Pd", "Pd", "Pd", "Pd", "Pd", "Pd", "Pd", "Pd", "Pd", "Pd", "Pd", "Pd", "Pd", "Pd", "Pd", "Pd", "Pd", "Pd", "Pd", "Pd", "Pd", "Pd", "Pd", "Pd", "Pd", "Pd", "Pd", "Pd", "Pd", "Pd", "Pd", "Pd", "Pd", "Pd", "Pd", "Pd", "Pd", "Pd", "Pd", "Pd", "Pd", "Pd", "Pd", "Pd", "Pd", "Pd", "Pd", "Pd", "Pd", "Pd", "Pd", "Pd", "Pd", "Pd", "Pd"], "positions_angstrom": [[-5.466, 0.146, 5.868], [-12.945, 0.146, 5.868], [-20.424, 0.146, 5.868], [-0.092, 4.885, 6.548], [-7.571, 4.885, 6.548], [-15.05, 4.885, 6.548], [-7.205, 2.365, 6.185], [-14.685, 2.365, 6.185], [-22.164, 2.365, 6.185], [-21.18, 3.917, 5.5], [-6.221, 3.917, 5.5], [-13.7, 3.917, 5.5], [-3.553, 5.169, 7.16], [-11.033, 5.169, 7.16], [-18.512, 5.169, 7.16], [-0.966, 3.341, 7.436], [-8.445, 3.341, 7.436], [-15.924, 3.341, 7.436], [-6.665, 0.72, 7.097], [-14.144, 0.72, 7.097], [-21.624, 0.72, 7.097], [-2.742, 3.482, 7.128], [-10.221, 3.482, 7.128], [-17.7, 3.482, 7.128], [-5.316, 4.712, 8.332], [-12.796, 4.712, 8.332], [-20.275, 4.712, 8.332], [-0.912, 1.531, 8.319], [-8.391, 1.531, 8.319], [-15.87, 1.531, 8.319], [-0.644, 4.174, 9.078], [-8.123, 4.174, 9.078], [-15.602, 4.174, 9.078], [-5.748, 1.802, 8.541], [-13.227, 1.802, 8.541], [-20.706, 1.802, 8.541], [-3.409, 0.478, 9.152], [-10.888, 0.478, 9.152], [-18.368, 0.478, 9.152], [-4.297, 3.025, 8.436], [-11.776, 3.025, 8.436], [-19.255, 3.025, 8.436], [-22.118, 2.681, 9.97], [-7.16, 2.681, 9.97], [-14.639, 2.681, 9.97], [-5.335, 0.293, 9.916], [-12.814, 0.293, 9.916], [-20.294, 0.293, 9.916], [-1.669, 0.529, 9.919], [-9.148, 0.529, 9.919], [-16.628, 0.529, 9.919], [-7.137, 0.518, 10.551], [-14.617, 0.518, 10.551], [-22.096, 0.518, 10.551], [-1.796, 2.178, 10.812], [-9.275, 2.178, 10.812], [-16.754, 2.178, 10.812], [-4.436, 4.115, 10.821], [-11.947, 4.114, 10.833], [-19.402, 4.129, 10.859], [-4.663, 1.42, 11.449], [-12.151, 1.41, 11.45], [-19.63, 1.41, 11.468], [-1.557, 4.946, 11.534], [-9.045, 4.933, 11.53], [-16.534, 4.94, 11.542], [-6.899, 3.208, 11.803], [-14.391, 3.203, 11.818], [-21.845, 3.216, 11.823], [-22.03, 5.458, 12.432], [-7.096, 5.444, 12.412], [-14.49, 5.468, 12.418], [-3.229, 5.407, 12.439], [-10.723, 5.386, 12.452], [-18.216, 5.384, 12.472], [-1.357, 3.178, 12.486], [-8.834, 3.137, 12.482], [-16.308, 3.187, 12.47], [-5.084, 3.017, 12.379], [-12.56, 2.995, 12.413], [-20.035, 3.004, 12.406], [-3.175, 3.305, 13.054], [-10.66, 3.262, 13.056], [-18.129, 3.292, 13.075], [-5.338, 4.934, 13.233], [-12.81, 4.884, 13.282], [-20.298, 4.898, 13.321], [-0.932, 1.528, 13.405], [-8.436, 1.49, 13.408], [-15.928, 1.49, 13.43], [-0.693, 4.3, 14.02], [-8.169, 4.252, 14.01], [-15.667, 4.237, 14.029], [-5.486, 2.232, 14.093], [-12.991, 2.144, 14.085], [-20.394, 2.215, 14.137], [-3.426, 0.565, 14.386], [-10.904, 0.5, 14.406], [-18.39, 0.473, 14.476], [-3.532, 2.8, 14.941], [-10.984, 2.674, 14.915], [-18.449, 2.896, 14.997], [-22.284, 2.807, 15.05], [-7.337, 2.725, 15.008], [-14.713, 2.796, 15.025], [-5.352, 0.296, 14.834], [-12.803, 0.213, 14.924], [-20.327, 0.301, 14.906], [-1.609, 0.562, 15.053], [-9.081, 0.457, 15.086], [-16.53, 0.536, 15.021], [-7.123, 0.632, 15.55], [-14.611, 0.533, 15.588], [-22.084, 0.73, 15.587], [-1.814, 2.354, 15.666], [-9.278, 2.255, 15.664], [-16.764, 2.287, 15.776], [-4.502, 4.181, 15.757], [-11.98, 4.031, 15.733], [-19.529, 4.21, 15.958], [-21.772, 4.08, 17.763], [-16.567, 4.011, 17.513], [-18.963, 5.435, 17.686], [-21.913, 1.348, 17.722], [-11.716, 3.661, 17.716], [-14.052, 5.207, 17.699], [-16.933, 1.274, 17.649], [-19.362, 2.692, 17.695], [-6.804, 3.3, 17.784], [-9.108, 4.886, 17.504], [-11.966, 0.948, 17.621], [-14.279, 2.482, 17.803], [-1.883, 2.81, 17.666], [-4.188, 4.379, 17.752], [-7.031, 0.578, 17.718], [-9.402, 2.174, 17.694], [-2.116, 0.095, 17.55], [-4.473, 1.655, 17.659], [-20.948, 2.656, 19.931], [-15.963, 2.463, 19.924], [-18.286, 3.917, 19.902], [-20.661, 5.371, 19.933], [-10.991, 2.188, 19.903], [-13.344, 3.713, 19.944], [-15.739, 5.185, 19.854], [-18.577, 1.212, 19.864], [-6.037, 1.824, 19.937], [-8.428, 3.373, 19.915], [-10.728, 4.903, 19.896], [-13.564, 0.962, 19.946], [-1.09, 1.436, 19.917], [-3.434, 2.987, 19.923], [-5.791, 4.557, 19.955], [-8.64, 0.645, 19.906], [-0.894, 4.165, 19.9], [-3.68, 0.276, 19.901], [-20.154, 1.272, 22.115], [-15.194, 0.97, 22.115], [-17.554, 2.48, 22.115], [-19.913, 3.99, 22.115], [-10.235, 0.668, 22.115], [-12.594, 2.178, 22.115], [-14.954, 3.688, 22.115], [-17.313, 5.198, 22.115], [-5.275, 0.366, 22.115], [-7.635, 1.876, 22.115], [-9.994, 3.386, 22.115], [-12.354, 4.896, 22.115], [-0.316, 0.064, 22.115], [-2.675, 1.574, 22.115], [-5.035, 3.084, 22.115], [-7.394, 4.594, 22.115], [-0.075, 2.782, 22.115], [-2.435, 4.292, 22.115], [-21.566, 4.09, 24.362], [-16.607, 3.788, 24.362], [-18.966, 5.298, 24.362], [-21.807, 1.373, 24.362], [-11.647, 3.486, 24.362], [-14.007, 4.996, 24.362], [-16.848, 1.071, 24.362], [-19.207, 2.581, 24.362], [-6.688, 3.185, 24.362], [-9.047, 4.694, 24.362], [-11.888, 0.769, 24.362], [-14.247, 2.279, 24.362], [-1.728, 2.883, 24.362], [-4.088, 4.392, 24.362], [-6.929, 0.467, 24.362], [-9.288, 1.977, 24.362], [-1.969, 0.165, 24.362], [-4.328, 1.675, 24.362]]}, "notes_on_the_results": {"warnings": ["The film lies on a reconstruction that, when bare, is 0.21 J/m² above the other. The work to part assumes that the face has time to rebuild as it's bared, and would be 1.22 J/m² if it hadn't. A film that is laid cold may stay on the lower reconstruction, where it takes 0.64 J/m² to part.", "The face's reconstructions come from short searches, so the film or the bare face may prefer yet another."], "why_null": "work_to_part_by_PET_MAD_J_per_m2 and given_back_as_sides_relax_J_per_m2 weren't calculated for the slabs that give the work to part."}, "run_times": ["search of a film's placings with PET-MAD (192 atoms): 193 s on 16 vCPUs (AMD EPYC).", "r²SCAN+rVV10 relaxation of a slab, 5 runs (72 to 192 atoms): 38 to 1,209 s each on 16 vCPUs (AMD EPYC, Intel Xeon).", "r²SCAN+rVV10 single point of a bare slab, 2 runs (120 atoms): 73 to 92 s each on 16 vCPUs (Intel Xeon).", "r²SCAN+rVV10 single point of a bare film in the DFT code, 2 runs (72 atoms): 64 to 75 s each on 16 vCPUs (Intel Xeon).", "r²SCAN+rVV10 single point of a joined cell, 2 runs (192 atoms): 175 to 268 s each on 16 vCPUs (Intel Xeon).", "r²SCAN+rVV10 single point of a crystal (10 atoms): 14 s on 16 vCPUs (Intel Xeon).", "HSE06 single point of a crystal (10 atoms): 11 s on 16 vCPUs (AMD EPYC).", "search of a film's placings with PET-MAD (192 atoms): 219 s on 16 vCPUs (AMD EPYC).", "r²SCAN+rVV10 relaxation of a joined cell (192 atoms): 877 s on 16 vCPUs (Intel Xeon).", "r²SCAN+rVV10 relaxation of a bare slab, 2 runs (120 atoms): 332 to 1,334 s each on 16 vCPUs (Intel Xeon).", "r²SCAN+rVV10 relaxation of a bare film in the DFT code, 2 runs (72 atoms): 140 to 443 s each on 16 vCPUs (Intel Xeon)."]}